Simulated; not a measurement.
{"formula": "CaCoPN", "space_group": "P4/nmm", "property": "electric field gradients and quadrupole couplings", "method": {"name": "r²SCAN", "program": "dft", "known_error": "In our tests on 74 crystals, 83 quadrupole couplings of various elements lay typically 10% from the measured ones, and within 25% four times in five, though small ones can be far off."}, "notes": ["The gradients are for atoms at rest. Vzz is the tensor's principal value of largest size. A coupling is the size of eQVzz/h, for the isotope's tabulated quadrupole moment Q (Stone, IAEA, INDC(NDS)-0833, 2021)."], "caution": "Some of these results are doubtful; see the notes after them.", "structure": {"origin_choice": 2, "cell": {"a": 3.612, "c": 8.065}, "sites": [["Ca", "2c", 0.25, 0.25, 0.3494], ["Co", "2a", 0.75, 0.25, 0], ["P", "2c", 0.25, 0.25, 0.8479], ["N", "2c", 0.25, 0.25, 0.6448]], "relaxed_in": "r²SCAN", "starting_structure": "a guess, made by putting other elements into another crystal's structure, and relaxing or resizing it with learned potentials"}, "values": {"sites": {"Ca": {"Vzz_1e21_V_per_m2": 0.34, "asymmetry": 0.0, "isotope": "43Ca", "quadrupole_coupling_size_MHz": 0.331, "highest_NQR_line_MHz": 0.071}, "Co": {"Vzz_1e21_V_per_m2": -2.49, "asymmetry": 0.0, "Vzz_axis": "along c", "isotope": "59Co", "quadrupole_coupling_size_MHz": 25.3, "highest_NQR_line_MHz": 5.42}, "P": {"Vzz_1e21_V_per_m2": -0.93, "asymmetry": 0.0}, "N": {"Vzz_1e21_V_per_m2": 1.59, "asymmetry": 0.0, "isotope": "14N", "quadrupole_coupling_size_MHz": 0.787, "highest_NQR_line_MHz": 0.59}}}, "ground_state": {"method": "r²SCAN", "program": "dft", "energy_above_hull_meV_per_atom": 0, "magnetic_order": "none"}, "notes_on_the_results": {"notes": ["By Löwdin's projections, Co's d orbitals hold 8.04 electrons, and dxy + dx²−y² − (dxz + dyz)/2 − dz² is −0.16, with z along the axis of Vzz. These counts move charge from anions to cations, so they compare only between sites with like neighbours, and to about 0.03 electron. A positive imbalance makes Vzz more positive, but uneven p orbitals, which aren't counted, often outweigh it.", "At Ca, P and N, a coarser mesh of k-points may change the gradient by up to a quarter, or by 0.04 × 10²¹ V/m² where it is small."]}, "run_times": {"this_property": ["r²SCAN single point with electric field gradients (8 atoms, 3,584 k-points): 13 s on 16 vCPUs (AMD EPYC).", "r²SCAN single point with electric field gradients (8 atoms, 1,800 k-points): 22 s on 4 vCPUs (AMD EPYC).", "r²SCAN single point (8 atoms, 784 k-points): 17 s on 4 vCPUs (AMD EPYC).", "Together these used 6.1 vCPU-minutes."]}}